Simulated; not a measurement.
{"layers_of": "NH2", "formula": "H2N", "series": "Only the coverage changes.", "face": "Ru(10-15)", "about": "Part of a network of reactions for the thermal atomic layer deposition of Ru on itself. The slab was cut from the crystal at rev-vdW-DF2's lattice (a = 2.711, c = 4.276 Å), and is 7.2 Å thick, with its lowest 50% of atoms held. It has narrow (0001) terraces, between steps of both close-packed sorts. In rev-vdW-DF2's tests of this slab with Cl, CO and an adatom, a finer k-mesh than the energies' moved an energy of adsorption by up to 0.01 eV (0.6%), a wider cell (where the site was the same) by 0.01 eV (0.6%), and more held layers by 0.13 eV (7.0%), where the percentages are of those energies' mean size.", "method": "Plane-wave PAW DFT in our DFT code. rev-vdW-DF2 made the structures and vibrations, from starts that learned potentials proposed, and r²SCAN+rVV10, optB88-vdW and RPBE are single points on those structures. optB88-vdW is close kin to rev-vdW-DF2, so their agreement shows little. RPBE has no dispersion, so it binds large fragments too weakly, to the slab and to each other. A star marks what is adsorbed. Energies are electronic, with no zero-point energy unless they say so. PET-MAD ran with D3 dispersion. The slab is Ru80, with its lowest 40 atoms held, in a cell of 1.35 nm² by 22.5 Å, with a dipole correction. Its k-mesh is 2×2 shifted for structures and 3×3 for energies, which are extrapolated from a Gaussian smearing of 0.2 eV. Each energy had a search for lower electronic states. rev-vdW-DF2's also tested for a magnet, and the other methods have spin only where it found one. Each layer is the lowest that was found with every copy whole and touching the slab, and with no atom of the slab over about 1.8 Å from its site. It has to repeat with the cell, so an order that doesn't fit is missed. Copies may not come within bonding distance, of about 1.25 single bonds, except by metal, Si or B atoms, or as bare P. Nothing here tests a layer against breaking up, or against a compound of the film.", "known_errors": ["Against 9 binding energies of H, O and small molecules on Ru, Rh and Ir, derived from measurements, the mean absolute error was 0.33 eV (29% of the mean size) in rev-vdW-DF2, 0.49 (43%) in r²SCAN+rVV10, 0.33 (29%) in optB88-vdW and 0.29 (25%) in RPBE. In rev-vdW-DF2, all of them were too strong. RPBE's error is mostly that of NH₃ and two alkanes, which it binds too weakly or not at all. In rev-vdW-DF2, 7 differences between them of over 0.2 eV (0.61 on average) were 25% off, and 100% had the right sign. So rev-vdW-DF2 missed our pass mark (0.2 eV and 25%, with differences under 50% off and 85% right in sign). Trends between faces are barely tested. No measured case had a halogen, a precursor or a large ligand, or was on Mo or a compound.", "Against the 7 densest layers seen in vacuum on Ru and Rh, the mean absolute error was 0.10 of a layer (17% of the mean size) in rev-vdW-DF2, 0.14 (23%) in r²SCAN+rVV10, 0.10 (17%) in optB88-vdW and 0.08 (14%) in RPBE. Ours end where one more molecule binds by under 30 kT, partly at assumed temperatures, and Cl's and Br's were 56% and 31% too dense in rev-vdW-DF2, though slow sticking may limit the measured ones. Against 2 measured falls of binding with coverage on Ru, the mean absolute error was 0.18 eV (41% of the mean size) in rev-vdW-DF2, 0.15 (34%) in r²SCAN+rVV10, 0.18 (40%) in optB88-vdW and 0.07 (16%) in RPBE. So rev-vdW-DF2 met our pass mark (20% in the layers, and 0.2 eV and 50% in the falls). No measured case was of a large ligand, or on Mo or a compound.", "For 42 random fragments and faces, a search twice as long from another seed differed by 0.010 eV a copy on average over 216 counts (4% of their mean change with coverage), and 0.24 at worst, where no atom of the slab had moved by over 0.8 Å. Where one had, it was 0.037 eV a copy on average over 69 counts (11% of their mean change with coverage), and 0.23 at worst.", "In 54 random cases with no spin in the narrower cells, VASP's r²SCAN+rVV10 gave the changes in a copy's mean energy with coverage within 0.011 eV of this program's on average (2.4% of their mean size), and 0.05 eV at worst."], "search": "At each count the learned potential PET-MAD began 64 to 96 relaxations, of ordered and random arrangements and of changes to the lowest. Another learned potential also ranked the lowest, with short anneals. DFT relaxed up to 4 of each count, and a lower one may exist.", "reaction": "NH3(g) → NH2* + 0.5 H2(g)", "how_to_read": "A further copy's energy is the mean for those added since the row before. Structures have z from the clean slab's highest atom. Distances between copies leave out H. Only the last listed copy vibrates, with everything else still, and it needn't be a typical one.", "clean_face_in_rev-vdW-DF2": {"sides_Å": [[12.57, 0.0], [-1.17, 10.78]], "repeats_of_its_smallest_cell": 4, "work_function_eV": 4.87, "highest_atoms_Å": "Ru 11.09 9.38 -2.29; Ru 11.38 6.69 -2.30; Ru 11.67 3.99 -2.30; Ru 11.97 1.30 -2.30; Ru 3.05 8.51 -1.58; Ru 3.34 5.82 -1.58; Ru 3.63 3.12 -1.58; Ru 3.93 0.43 -1.58; Ru 9.04 7.80 -1.49; Ru 9.34 5.10 -1.49; Ru 9.63 2.41 -1.49; Ru 8.75 10.49 -1.49; Ru 0.99 6.92 -0.91; Ru 1.29 4.23 -0.91; Ru 1.58 1.53 -0.91; Ru 0.70 9.62 -0.91; Ru 6.67 8.90 -0.76; Ru 6.97 6.21 -0.76; Ru 7.26 3.52 -0.76; Ru 7.55 0.82 -0.76; Ru 11.30 8.04 -0.15; Ru 11.60 5.35 -0.15; Ru 11.89 2.65 -0.15; Ru 11.01 10.74 -0.15; Ru 4.74 7.33 0.00; Ru 5.03 4.64 0.00; Ru 5.32 1.94 0.00; Ru 4.44 10.03 0.00"}, "layers": [{"copies": 1, "per_nm²": 0.7, "each_further_copy_eV": {"rev-vdW-DF2": -1.28, "r²SCAN+rVV10": -1.37, "optB88-vdW": -1.28, "RPBE": -0.83, "range": "0.54 eV, 45% of their mean size (0.09 eV without RPBE)", "signs": "agree"}, "in_rev-vdW-DF2": {"copies_by_their_bonds": {"N to 2 Ru": 1}, "bonds_to_the_slab_Å": {"N–Ru": "2.10"}, "mean_bader_charge_e": -0.34, "work_function_eV": 4.59, "largest_move_of_a_slab_atom_Å": 0.08, "the_last_copy's_wavenumbers_cm-1": "83 290 491 592 653 694 1478 3358 3452", "structure_Å": "N 10.83 9.36 1.51; H 9.88 9.25 1.89; H 11.50 9.43 2.28"}}, {"copies": 4, "per_nm²": 3.0, "each_further_copy_eV": {"rev-vdW-DF2": -1.22, "r²SCAN+rVV10": -1.32, "optB88-vdW": -1.22, "RPBE": -0.74, "range": "0.58 eV, 52% of their mean size (0.10 eV without RPBE)", "signs": "agree"}, "mean_of_all_copies_eV": {"rev-vdW-DF2": -1.24, "r²SCAN+rVV10": -1.33, "optB88-vdW": -1.24, "RPBE": -0.77}, "in_rev-vdW-DF2": {"copies_by_their_bonds": {"N to 2 Ru": 4}, "bonds_to_the_slab_Å": {"N–Ru": "2.08 to 2.10"}, "to_the_nearest_other_copy_Å": "5.42", "mean_bader_charge_e": -0.35, "work_function_eV": 3.73, "largest_move_of_a_slab_atom_Å": 0.11, "the_last_copy's_wavenumbers_cm-1": "83 294 489 585 644 680 1472 3355 3452", "structure_Å": "N 4.92 3.26 1.52; H 5.61 3.34 2.27; H 3.98 3.16 1.93; N 4.33 8.65 1.52; H 5.02 8.73 2.27; H 3.39 8.55 1.93; N 11.04 6.65 1.50; H 11.67 6.71 2.30; H 10.07 6.55 1.82; N 11.62 1.26 1.50; H 12.25 1.32 2.30; H 10.66 1.16 1.82"}}, {"copies": 8, "per_nm²": 5.9, "each_further_copy_eV": {"rev-vdW-DF2": -0.69, "r²SCAN+rVV10": -0.76, "optB88-vdW": -0.69, "RPBE": -0.14, "range": "0.62 eV, 109% of their mean size (0.07 eV without RPBE)", "signs": "agree"}, "mean_of_all_copies_eV": {"rev-vdW-DF2": -0.96, "r²SCAN+rVV10": -1.05, "optB88-vdW": -0.96, "RPBE": -0.45}, "in_rev-vdW-DF2": {"copies_by_their_bonds": {"N to 2 Ru": 8}, "bonds_to_the_slab_Å": {"N–Ru": "2.07 to 2.09"}, "to_the_nearest_other_copy_Å": "2.98 to 3.01", "mean_bader_charge_e": -0.36, "work_function_eV": 2.9, "largest_move_of_a_slab_atom_Å": 0.14, "the_last_copy's_wavenumbers_cm-1": "160 394 469 634 695 787 1458 3300 3401", "structure_Å": "N 11.36 9.41 1.60; H 12.26 9.49 2.08; H 10.61 9.33 2.29; N 11.03 1.19 1.15; H 11.24 1.22 2.15; H 10.02 1.08 1.00; N 11.95 4.02 1.60; H 12.85 4.10 2.08; H 11.20 3.94 2.29; N 10.44 6.58 1.15; H 10.65 6.60 2.15; H 9.43 6.47 1.00; N 4.99 8.73 1.68; H 5.95 8.84 2.04; H 4.34 8.65 2.46; N 4.67 0.52 1.41; H 5.06 0.56 2.36; H 3.65 0.42 1.45; N 5.58 3.34 1.67; H 6.54 3.45 2.03; H 4.93 3.26 2.46; N 4.09 5.91 1.41; H 4.48 5.95 2.36; H 3.07 5.81 1.45"}}, {"copies": 12, "per_nm²": 8.9, "each_further_copy_eV": {"rev-vdW-DF2": -0.32, "r²SCAN+rVV10": -0.4, "optB88-vdW": -0.33, "RPBE": 0.36, "range": "0.76 eV, 216% of their mean size (0.08 eV without RPBE)", "signs": "differ, but only by RPBE's"}, "mean_of_all_copies_eV": {"rev-vdW-DF2": -0.75, "r²SCAN+rVV10": -0.83, "optB88-vdW": -0.75, "RPBE": -0.18}, "in_rev-vdW-DF2": {"copies_by_their_bonds": {"N to 2 Ru": 12}, "bonds_to_the_slab_Å": {"N–Ru": "2.06 to 2.18"}, "to_the_nearest_other_copy_Å": "2.89 to 3.16", "mean_bader_charge_e": -0.39, "work_function_eV": 2.56, "largest_move_of_a_slab_atom_Å": 0.25, "the_last_copy's_wavenumbers_cm-1": "219 298 463 642 699 735 1455 3294 3393", "structure_Å": "N -0.71 6.79 1.59; H 0.24 6.91 1.95; H -1.36 6.69 2.38; N 12.06 1.28 1.60; H 12.95 1.40 2.10; H 11.29 1.26 2.28; N 8.51 5.71 0.57; H 9.06 6.47 0.99; H 8.28 5.01 1.28; N 2.17 0.16 0.79; H 3.17 0.18 1.04; H 1.60 -0.02 1.62; N 8.06 2.22 0.87; H 7.50 2.19 1.72; H 9.06 2.25 1.12; N 10.95 3.95 1.30; H 11.31 3.96 2.26; H 9.92 3.96 1.32; N 5.25 6.00 1.68; H 6.21 6.11 2.02; H 4.61 5.92 2.47; N 5.47 0.62 1.73; H 6.32 0.68 2.30; H 4.68 0.52 2.38; N 3.59 8.49 1.36; H 3.86 8.44 2.35; H 2.56 8.47 1.27; N 4.21 3.20 1.35; H 4.52 3.22 2.33; H 3.19 3.09 1.30; N 10.05 9.19 1.15; H 10.27 9.23 2.15; H 9.04 9.08 1.01; N 6.35 9.36 1.27; H 6.90 10.12 1.68; H 6.26 8.59 1.94"}}, {"copies": 14, "per_nm²": 10.3, "each_further_copy_eV": {"rev-vdW-DF2": 0.13, "r²SCAN+rVV10": 0.05, "optB88-vdW": 0.12, "RPBE": 0.91, "range": "0.86 eV, 284% of their mean size (0.08 eV without RPBE)", "signs": "agree"}, "mean_of_all_copies_eV": {"rev-vdW-DF2": -0.62, "r²SCAN+rVV10": -0.7, "optB88-vdW": -0.63, "RPBE": -0.02}, "in_rev-vdW-DF2": {"copies_by_their_bonds": {"N to 2 Ru": 14}, "bonds_to_the_slab_Å": {"N–Ru": "2.05 to 2.26"}, "to_the_nearest_other_copy_Å": "2.79 to 3.32", "mean_bader_charge_e": -0.39, "work_function_eV": 2.43, "largest_move_of_a_slab_atom_Å": 0.31, "the_last_copy's_wavenumbers_cm-1": "219 298 446 640 656 703 1444 3296 3398", "structure_Å": "N 11.00 1.30 1.15; H 11.27 1.34 2.14; H 10.00 1.13 1.08; N 5.32 3.21 1.71; H 6.20 3.42 2.19; H 4.58 3.15 2.42; N 4.95 5.98 1.65; H 4.23 5.90 2.37; H 5.86 6.08 2.11; N 4.53 0.49 1.34; H 4.88 0.53 2.31; H 3.50 0.49 1.34; N 4.70 8.76 1.71; H 5.61 8.73 2.18; H 3.96 8.64 2.41; N 10.22 9.15 1.25; H 10.51 9.13 2.23; H 9.22 8.95 1.17; N 1.23 0.70 1.16; H 0.97 1.39 1.88; H 1.78 -0.05 1.60; N 8.05 2.43 0.88; H 7.53 2.23 1.73; H 9.03 2.67 1.11; N 2.43 7.23 0.80; H 2.30 6.54 1.56; H 2.20 8.15 1.19; N 12.08 3.94 1.61; H 13.01 4.01 2.04; H 11.38 3.87 2.36; N 7.13 10.20 0.92; H 6.50 10.26 1.73; H 8.10 10.30 1.26; N -0.70 6.84 1.59; H -1.38 6.79 2.36; H 0.24 6.94 1.99; N 2.74 4.20 0.82; H 2.46 4.82 1.59; H 2.72 3.24 1.19; N 8.59 5.70 0.58; H 8.47 4.95 1.27; H 9.13 6.47 0.98"}}, {"copies": 16, "per_nm²": 11.8, "each_further_copy_eV": {"rev-vdW-DF2": 0.58, "r²SCAN+rVV10": 0.53, "optB88-vdW": 0.56, "RPBE": 1.35, "range": "0.82 eV, 109% of their mean size (0.05 eV without RPBE)", "signs": "agree"}, "mean_of_all_copies_eV": {"rev-vdW-DF2": -0.47, "r²SCAN+rVV10": -0.55, "optB88-vdW": -0.48, "RPBE": 0.15}, "in_rev-vdW-DF2": {"copies_by_their_bonds": {"N to 2 Ru": 14, "N to 1 Ru": 2}, "bonds_to_the_slab_Å": {"N–Ru": "2.04 to 2.16"}, "to_the_nearest_other_copy_Å": "2.66 to 2.99", "mean_bader_charge_e": -0.38, "work_function_eV": 2.48, "largest_move_of_a_slab_atom_Å": 0.33, "the_last_copy_is_bonded": "N to 2 Ru", "the_last_copy's_wavenumbers_cm-1": "202 471 479 667 741 809 1501 3236 3321", "structure_Å": "N 5.38 0.62 1.65; H 6.20 0.70 2.27; H 4.54 0.62 2.25; N 2.11 9.85 0.74; H 1.97 9.05 1.38; H 1.87 10.73 1.22; N 7.09 10.31 0.88; H 6.49 10.25 1.72; H 8.07 10.30 1.19; N 7.54 7.67 0.85; H 7.00 7.60 1.72; H 8.51 7.92 1.08; N 1.42 6.81 1.21; H 0.75 7.31 1.80; H 2.34 7.27 1.31; N 2.68 4.35 0.71; H 2.29 5.16 1.24; H 2.63 3.48 1.25; N 7.63 4.91 0.90; H 7.01 4.85 1.71; H 8.61 4.91 1.22; N 8.13 2.29 0.85; H 7.58 2.23 1.72; H 9.10 2.54 1.09; N 5.04 3.25 1.66; H 5.85 3.35 2.29; H 4.21 3.06 2.24; N 1.87 1.56 1.28; H 1.29 2.32 1.66; H 1.40 0.73 1.67; N 11.42 9.40 1.60; H 12.35 9.47 2.03; H 10.73 9.32 2.36; N 11.13 1.21 1.24; H 11.48 1.25 2.20; H 10.11 1.09 1.26; N 10.54 6.59 1.23; H 10.89 6.61 2.20; H 9.53 6.47 1.25; N 12.01 4.06 1.59; H 12.92 4.31 1.98; H 11.33 3.99 2.36; N 4.53 8.67 1.68; H 3.74 8.55 2.33; H 5.37 8.77 2.26; N 4.72 5.99 1.66; H 5.52 6.07 2.30; H 3.87 5.93 2.24"}}, {"copies": 18, "per_nm²": 13.3, "each_further_copy_eV": {"rev-vdW-DF2": 0.82, "r²SCAN+rVV10": 0.78, "optB88-vdW": 0.84, "RPBE": 1.55, "range": "0.77 eV, 77% of their mean size (0.06 eV without RPBE)", "signs": "agree"}, "mean_of_all_copies_eV": {"rev-vdW-DF2": -0.33, "r²SCAN+rVV10": -0.4, "optB88-vdW": -0.34, "RPBE": 0.3}, "in_rev-vdW-DF2": {"copies_by_their_bonds": {"N to 2 Ru": 14, "N to 1 Ru": 4}, "bonds_to_the_slab_Å": {"N–Ru": "2.00 to 2.14"}, "to_the_nearest_other_copy_Å": "2.65 to 2.94", "mean_bader_charge_e": -0.37, "work_function_eV": 2.76, "largest_move_of_a_slab_atom_Å": 0.29, "the_last_copy_is_bonded": "N to 2 Ru", "the_last_copy's_wavenumbers_cm-1": "231 390 489 595 747 804 1457 3283 3428", "structure_Å": "N 4.95 3.31 1.70; H 5.75 3.35 2.35; H 4.11 3.22 2.28; N 4.16 5.97 1.59; H 4.73 5.93 2.45; H 3.21 6.17 1.90; N 4.40 0.48 1.33; H 4.67 0.45 2.32; H 3.38 0.36 1.25; N 9.83 10.52 1.67; H 10.36 9.93 2.32; H 9.79 11.43 2.14; N 10.58 5.16 1.73; H 10.98 4.45 2.35; H 10.53 6.04 2.25; N 9.86 2.39 0.61; H 9.53 3.19 1.16; H 9.63 1.52 1.09; N 7.04 1.57 1.29; H 7.55 2.40 1.62; H 6.96 0.91 2.08; N 1.52 8.28 0.63; H 1.02 8.26 1.53; H 2.54 8.28 0.74; N 11.75 8.00 2.00; H 12.20 7.12 2.26; H 10.92 8.05 2.61; N 7.81 4.68 0.85; H 8.79 4.84 1.18; H 7.20 4.66 1.67; N 4.48 8.79 1.74; H 5.29 8.82 2.37; H 3.65 8.72 2.33; N 6.60 7.08 1.25; H 7.13 7.92 1.51; H 6.58 6.46 2.07; N 7.25 10.08 0.80; H 8.24 10.22 1.14; H 6.64 10.04 1.63; N 9.34 7.81 0.61; H 9.06 8.63 1.15; H 9.12 6.95 1.12; N 12.27 2.61 2.00; H 11.46 2.77 2.62; H 12.57 1.66 2.27; N 1.23 -0.25 1.17; H 1.61 0.61 1.58; H 1.09 -1.00 1.88; N 1.99 2.75 0.68; H 3.00 2.83 0.83; H 1.40 2.84 1.54; N 1.26 5.44 0.91; H 2.18 5.26 1.31; H 0.55 5.23 1.63"}}, {"copies": 20, "per_nm²": 14.8, "each_further_copy_eV": {"rev-vdW-DF2": 1.27, "r²SCAN+rVV10": 1.25, "optB88-vdW": 1.33, "RPBE": 2.2, "range": "0.95 eV, 63% of their mean size (0.08 eV without RPBE)", "signs": "agree"}, "mean_of_all_copies_eV": {"rev-vdW-DF2": -0.17, "r²SCAN+rVV10": -0.24, "optB88-vdW": -0.17, "RPBE": 0.49}, "in_rev-vdW-DF2": {"copies_by_their_bonds": {"N to 2 Ru": 15, "N to 1 Ru": 5}, "bonds_to_the_slab_Å": {"N–Ru": "2.02 to 2.15"}, "to_the_nearest_other_copy_Å": "2.58 to 2.79", "mean_bader_charge_e": -0.35, "work_function_eV": 2.71, "largest_move_of_a_slab_atom_Å": 0.35, "the_last_copy_is_bonded": "N to 2 Ru", "the_last_copy's_wavenumbers_cm-1": "316 507 518 737 823 925 1411 3181 3318", "structure_Å": "N 6.96 10.29 0.95; H 6.27 10.20 1.71; H 7.87 10.42 1.40; N 9.95 9.30 1.03; H 10.01 9.35 2.05; H 8.99 9.24 0.67; N 7.57 4.90 0.95; H 6.89 4.83 1.71; H 8.49 4.98 1.38; N 4.81 5.97 1.68; H 5.64 6.05 2.28; H 4.00 5.92 2.31; N 4.45 8.62 1.65; H 5.24 8.72 2.30; H 3.61 8.49 2.24; N -0.50 8.21 2.01; H 0.43 7.78 2.11; H -1.10 7.86 2.77; N 10.89 1.18 1.03; H 10.93 1.20 2.06; H 9.93 1.07 0.68; N 10.57 3.85 1.05; H 10.63 3.88 2.08; H 9.62 3.73 0.70; N 5.31 0.55 1.71; H 6.14 0.65 2.31; H 4.50 0.48 2.34; N 5.02 3.26 1.70; H 5.86 3.35 2.29; H 4.22 3.17 2.33; N 7.88 2.21 0.96; H 7.20 2.13 1.73; H 8.81 2.30 1.38; N -0.52 10.83 1.90; H -0.28 9.80 2.08; H -1.20 11.03 2.65; N -0.03 5.41 1.95; H -0.67 5.63 2.73; H 0.37 4.46 2.13; N 1.75 7.06 0.98; H 1.18 6.38 1.60; H 2.78 7.00 1.06; N 2.67 4.47 0.72; H 2.35 3.91 1.53; H 2.40 5.43 0.99; N 2.09 9.66 0.71; H 1.75 10.22 1.50; H 1.96 8.66 1.03; N 0.38 2.74 1.92; H 0.88 1.83 2.01; H -0.31 2.71 2.69; N 2.95 1.68 0.70; H 2.67 0.91 1.31; H 2.65 2.51 1.21; N 7.38 7.62 0.92; H 6.72 7.55 1.71; H 8.32 7.73 1.32; N 10.23 6.54 1.01; H 10.24 6.52 2.05; H 9.29 6.41 0.63"}}, {"copies": 22, "per_nm²": 16.2, "each_further_copy_eV": {"rev-vdW-DF2": 2.69, "r²SCAN+rVV10": 2.65, "optB88-vdW": 2.7, "RPBE": 3.44, "range": "0.79 eV, 28% of their mean size (0.05 eV without RPBE)", "signs": "agree"}, "mean_of_all_copies_eV": {"rev-vdW-DF2": 0.09, "r²SCAN+rVV10": 0.03, "optB88-vdW": 0.09, "RPBE": 0.76}, "in_rev-vdW-DF2": {"copies_by_their_bonds": {"N to 2 Ru": 17, "N to 1 Ru": 5}, "bonds_to_the_slab_Å": {"N–Ru": "1.99 to 2.19"}, "to_the_nearest_other_copy_Å": "2.33 to 2.78", "mean_bader_charge_e": -0.35, "work_function_eV": 2.88, "largest_move_of_a_slab_atom_Å": 0.64, "the_last_copy_is_bonded": "N to 1 Ru", "the_last_copy's_wavenumbers_cm-1": "269 360 383 452 765 854 1532 3275 3399", "structure_Å": "N 9.81 9.40 1.04; H 9.69 9.49 2.06; H 8.92 9.25 0.55; N 11.29 5.11 2.55; H 11.48 6.04 2.96; H 12.12 4.54 2.77; N 9.94 6.53 0.93; H 9.72 6.38 1.92; H 9.12 6.39 0.31; N 0.43 0.09 2.09; H -0.28 -0.11 2.81; H 0.73 1.04 2.30; N 0.64 6.12 1.13; H 1.03 5.25 1.54; H 0.32 6.72 1.91; N 7.40 7.63 0.90; H 6.78 7.56 1.71; H 8.36 7.72 1.26; N 2.96 7.40 1.57; H 2.12 6.89 1.27; H 3.16 7.13 2.54; N 2.45 9.80 0.64; H 2.55 8.86 1.15; H 2.12 10.46 1.35; N 10.88 1.30 1.06; H 10.92 1.33 2.08; H 9.92 1.28 0.70; N 7.13 10.39 0.88; H 6.51 10.41 1.69; H 8.08 10.55 1.23; N 10.36 3.77 0.75; H 10.24 3.81 1.78; H 9.48 3.63 0.21; N 7.63 4.88 0.90; H 7.01 4.74 1.70; H 8.58 4.91 1.28; N 2.82 4.53 0.72; H 2.73 5.53 0.93; H 2.60 4.10 1.64; N 2.99 1.74 0.71; H 2.79 1.11 1.51; H 2.77 2.67 1.03; N 0.42 3.06 1.92; H 1.28 2.52 1.95; H -0.15 2.69 2.69; N 4.94 8.82 1.71; H 5.85 8.97 2.16; H 4.22 8.81 2.44; N 5.48 0.62 1.65; H 6.30 0.74 2.26; H 4.69 0.46 2.29; N 7.86 2.24 0.92; H 7.18 2.15 1.68; H 8.77 2.41 1.37; N 5.11 5.95 1.71; H 6.01 6.00 2.19; H 4.39 5.82 2.44; N 5.10 3.28 1.67; H 5.93 3.35 2.28; H 4.29 3.20 2.31; N 0.34 8.87 0.97; H 1.00 8.23 1.41; H 0.13 9.69 1.64; N 11.39 7.89 2.61; H 11.75 8.78 2.97; H 10.46 7.80 3.05"}}, {"copies": 24, "per_nm²": 17.7, "each_further_copy_eV": {"rev-vdW-DF2": 2.56, "r²SCAN+rVV10": 2.61, "optB88-vdW": 2.64, "RPBE": 3.4, "range": "0.84 eV, 30% of their mean size (0.08 eV without RPBE)", "signs": "agree"}, "mean_of_all_copies_eV": {"rev-vdW-DF2": 0.3, "r²SCAN+rVV10": 0.24, "optB88-vdW": 0.3, "RPBE": 0.98}, "in_rev-vdW-DF2": {"copies_by_their_bonds": {"N to 2 Ru": 16, "N to 1 Ru": 8}, "bonds_to_the_slab_Å": {"N–Ru": "2.01 to 2.17"}, "to_the_nearest_other_copy_Å": "2.47 to 2.71", "mean_bader_charge_e": -0.36, "work_function_eV": 3.3, "largest_move_of_a_slab_atom_Å": 0.5, "the_last_copy_is_bonded": "N to 1 Ru", "the_last_copy's_wavenumbers_cm-1": "266 389 415 578 806 896 1572 3098 3344", "structure_Å": "N 2.65 10.62 0.44; H 1.99 9.87 0.69; H 2.58 11.32 1.20; N 2.94 7.92 0.43; H 2.31 7.15 0.68; H 2.86 8.61 1.19; N 7.21 1.40 1.29; H 7.81 2.15 1.63; H 7.07 0.70 2.03; N 0.33 8.91 1.11; H 0.97 8.28 1.59; H -0.11 9.51 1.82; N 6.57 6.74 1.36; H 7.15 7.47 1.79; H 6.38 6.03 2.07; N 3.54 2.53 0.42; H 2.89 1.78 0.69; H 3.47 3.23 1.16; N 1.21 0.82 1.11; H 1.85 0.17 1.54; H 0.70 1.35 1.85; N 0.64 6.21 1.11; H 1.33 5.62 1.59; H 0.21 6.81 1.82; N 9.41 0.32 0.29; H 9.50 -0.28 1.12; H 10.08 1.05 0.53; N 3.30 5.23 0.47; H 2.62 4.49 0.68; H 3.22 5.91 1.24; N 8.55 8.42 0.33; H 8.61 7.80 1.14; H 9.11 9.23 0.61; N 4.62 4.47 2.47; H 4.12 5.32 2.75; H 5.40 4.36 3.13; N 7.00 4.00 1.31; H 7.51 4.77 1.76; H 6.74 3.34 2.05; N 1.05 3.53 1.08; H 1.60 2.83 1.56; H 0.68 4.17 1.79; N 10.59 7.77 1.96; H 10.30 6.80 2.17; H 11.29 7.98 2.68; N 10.21 10.44 1.84; H 10.58 11.08 2.55; H 10.19 9.46 2.18; N 9.91 2.89 0.42; H 9.46 2.37 1.18; H 9.70 3.87 0.57; N 8.86 5.71 0.31; H 8.94 5.16 1.18; H 9.46 6.52 0.49; N 10.85 5.09 1.99; H 11.50 5.43 2.70; H 10.72 4.10 2.23; N 11.78 2.30 2.32; H 12.04 3.08 2.93; H 10.85 1.99 2.63; N 6.27 9.45 1.35; H 6.88 10.15 1.77; H 6.07 8.74 2.06; N 4.18 7.15 2.43; H 4.96 7.05 3.10; H 3.74 8.05 2.69; N 3.90 9.85 2.43; H 4.68 9.74 3.09; H 3.45 10.75 2.69; N 4.82 1.77 2.40; H 5.60 1.62 3.05; H 4.41 2.68 2.68"}}], "denser_layers": "The search stopped once further copies bound over 3.5 eV more weakly than a lone one on PET-MAD. Beyond 20 in the cell further copies bind over 3.5 eV more weakly than a lone one in rev-vdW-DF2, so those rows are forced packings. A real layer may saturate well before that.", "lower_structures": ["In rev-vdW-DF2, with 24 in the cell, a start in which two copies came within bonding distance ended 3.01 eV a cell lower, so that layer is at best metastable."], "whether_the_methods_agree_on_further_copies": {"margin_eV": 0.05, "on_each_member's_sign": {"agree": 8, "disagree": 1, "too_close_to_tell": 1}, "on_each_pair's_order": {"agree": 44, "disagree": 0, "too_close_to_tell": 1}}, "run_times": ["a search for a fragment's layers with the learned potential PET-MAD (152 atoms): 5,819 s on 16 vCPUs (AMD EPYC).", "anneals by molecular dynamics, and relaxations with a learned potential, and not DFT, 10 runs (83 to 152 atoms): 51 to 101 s each on one shared H100.", "relaxations with a learned potential, and not DFT, 10 runs (83 to 152 atoms): 1 to 2 s each on one shared H100.", "rev-vdW-DF2 relaxation of a slab in our DFT code, 41 runs (80 to 152 atoms): 45 to 378 s each on 16 vCPUs (AMD EPYC, Intel Xeon).", "rev-vdW-DF2 single point on a slab in our DFT code, with a search for lower electronic states, 12 runs (80 to 152 atoms): 29 to 855 s each on 16 vCPUs (AMD EPYC).", "r²SCAN+rVV10 single point on a slab in our DFT code, with a search for lower electronic states, 11 runs (80 to 152 atoms): 156 to 320 s each on 16 vCPUs (AMD EPYC).", "optB88-vdW single point on a slab in our DFT code, with a search for lower electronic states, 11 runs (80 to 152 atoms): 47 to 142 s each on 16 vCPUs (AMD EPYC).", "RPBE single point on a slab in our DFT code, with a search for lower electronic states, 11 runs (80 to 152 atoms): 33 to 73 s each on 16 vCPUs (AMD EPYC).", "rev-vdW-DF2 force constants of an adsorbate by finite differences in our DFT code, 10 runs (83 to 152 atoms): 309 to 566 s each on 16 vCPUs (AMD EPYC)."]}